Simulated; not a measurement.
{"formula": "Y2Si2O7", "space_group": "C2/m", "property": "electric field gradients and quadrupole couplings", "method": {"name": "r²SCAN", "program": "dft", "known_error": "In our tests on 74 crystals, 83 quadrupole couplings of various elements lay typically 10% from the measured ones, and within 25% four times in five, though small ones can be far off."}, "notes": ["The gradients are for atoms at rest. Vzz is the tensor's principal value of largest size. A coupling is the size of eQVzz/h, for the isotope's tabulated quadrupole moment Q (Stone, IAEA, INDC(NDS)-0833, 2021). A site's number counts its element's sites in the structure's order.", "The remaining notes are on the crystal's structure and ground state.", "The gap in r²SCAN is typically 20 to 30% too narrow, by our tests."], "values": {"sites": {"Y": {"Vzz_1e21_V_per_m2": 9.59, "asymmetry": 0.54}, "Si": {"Vzz_1e21_V_per_m2": 2.11, "asymmetry": 0.35}, "O1": {"Vzz_1e21_V_per_m2": 9.28, "asymmetry": 0.14, "Vzz_axis": "towards a neighbouring Si", "isotope": "17O", "quadrupole_coupling_size_MHz": 5.74, "highest_NQR_line_MHz": 1.72}, "O2": {"Vzz_1e21_V_per_m2": 5.41, "asymmetry": 0.66, "Vzz_axis": "towards a neighbouring Si", "isotope": "17O", "quadrupole_coupling_size_MHz": 3.35, "highest_NQR_line_MHz": 0.937}, "O3": {"Vzz_1e21_V_per_m2": 4.87, "asymmetry": 0.23, "Vzz_axis": "towards a neighbouring Si", "isotope": "17O", "quadrupole_coupling_size_MHz": 3.02, "highest_NQR_line_MHz": 0.896}}}, "structure": {"cell": {"a": 6.884, "b": 8.992, "c": 4.733, "beta": 101.81}, "sites": [["Y", "4g", 0, 0.3066, 0], ["Si", "4i", 0.2178, 0, 0.4127], ["O", "2c", 0, 0, 0.5], ["O", "4i", 0.3798, 0, 0.7143], ["O", "8j", 0.2357, 0.1489, 0.2224]], "relaxed_in": "r²SCAN", "starting_structure": "a measured one from the Crystallography Open Database"}, "ground_state": {"method": "r²SCAN", "program": "dft", "energy_above_hull_meV_per_atom": 0, "magnetic_order": "none"}, "notes_on_the_results": {"notes": ["By Löwdin's projections, O1's p orbital along the axis of Vzz holds 1.59 electrons, and the two across it 1.82 each on average; O2's p orbital along the axis of Vzz holds 1.62 electrons, and the two across it 1.76 each on average; O3's p orbital along the axis of Vzz holds 1.63 electrons, and the two across it 1.75 each on average. These counts move charge from anions to cations, so they compare only between sites with like neighbours, and to about 0.03 electron. They can explain a change of tens of percent in a gradient, but no smaller one."]}, "run_times": {"this_property": ["r²SCAN single point with electric field gradients (11 atoms, 288 k-points): 20 s on 4 vCPUs (Intel Xeon).", "r²SCAN single point (11 atoms, 288 k-points): 14 s on 4 vCPUs (AMD EPYC).", "Together these used 2.3 vCPU-minutes."]}}